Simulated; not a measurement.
{"title": "Infrared bands before and after a step. Next cycle's ligand exchange, on α-cristobalite SiO₂(101) with 4.9 single silanols per nm²: first HfCl₄ binds at O–H and loses Cl as HCl; then H₂O replaces the grafted group's Cl with OH, releasing HCl (three times); and in this step Ti(OMe)₄ monomer binds at the grafted group's O–H and loses OMe as MeOH", "sort": "next cycle's ligand exchange", "process": "Steps of this sort occur in a precursor's half-cycle of atomic layer deposition. These molecules and this surface are one of many combinations that were calculated for comparison, and need not be a working process.", "equation": "Hf–O–H* + Ti(OMe)₄ → Hf–O–Ti(OMe)₃* + MeOH", "notation": "A star marks what is bound to the surface. The atoms before a grafted atom count the surface's hydrogens that its ligands have taken, and it may be bonded to more. OMe is methoxo. Ti(OMe)₄ arrives as a monomer.", "surface": "α-cristobalite SiO₂(101) with 4.9 single silanols per nm², carrying the product of O–H* + HfCl₄ → O–HfCl₃* + HCl, and then of O–HfCl₃* + H₂O → O–HfCl₂(OH)* + HCl, and then of O–HfCl₂(OH)* + H₂O → O–HfCl(OH)₂* + HCl, and then of O–HfCl(OH)₂* + H₂O → O–Hf(OH)₃* + HCl. Its Hf atom is bonded to one O and one OH of the face's own", "molecules": ["HfCl₄, hafnium tetrachloride", "H₂O, water", "Ti(OMe)₄, tetramethoxotitanium", "MeOH, methanol"], "series": [{"series": "on α-cristobalite SiO₂(101) with 4.9 single silanols per nm²: first HfCl₄ binds at O–H and loses Cl as HCl; then H₂O replaces the grafted group's Cl with OH, releasing HCl (three times); and in this step TiL₄ binds at the grafted group's O–H and loses L as HL", "what_changes": "the ligand L", "here": "OMe (monomer)"}, {"series": "on α-cristobalite SiO₂(101) with 4.9 single silanols per nm², at a grafted M–OH: Ti(OMe)₄ monomer binds at O–H and loses OMe as MeOH", "what_changes": "the hydroxide or amide that is grafted beneath", "here": "Hf(OH)₃"}], "method": {"structures": "The slab was cut from the bulk crystal, with two sheets of tetrahedra. Its lowest layers are held at the bulk's places, and their cut bonds are capped with H. Its top was annealed with the learned potential PET-MAD-S 1.6, and r²SCAN+rVV10 then chose among several forms. The cell has r²SCAN+rVV10's own lattice constants. A learned potential (or in a few steps a rule) proposed the step's product, and r²SCAN+rVV10 in our DFT code relaxed it and the surface before the step. Lower forms may exist. The periodic cell is 12.86 by 12.86 Å at 99°, with about 10 Å of vacuum along z. For this record each method relaxed all but the 40 held atoms again, in that same cell, by our quasi-Newton optimiser on VASP's forces, to 0.015 eV/Å unless a doubt says otherwise.", "dft": "Plane-wave PAW DFT in VASP 6.6.1, with a cutoff of 520 eV, the Γ point alone, Gaussian smearing of 0.01 eV, a dipole correction, and no spin unless a note says so. A value is r²SCAN+rVV10's unless it names another method.", "vibrations": "Each method's force constants are from central differences of its forces, at ±0.03 Å, or ±0.015 Å for an H on C, N, O, F or another H. Only the atoms whose positions are listed move: the added and the reacting groups, some other groups whose bond to H the step stretches, shortens or turns, and some of the atoms that hold them. The others are held in place, and atoms that a translation of the slab relates share their constants.", "bands": "A band gathers nearby modes with one assignment, and gives their summed intensity and their mean wavenumber, weighted by the intensities of r²SCAN+rVV10's modes. Another method's modes, and those with every moving H replaced by D, are matched by overlap, and left out where that is poor. Modes under 300 cm⁻¹ aren't given, nor the slab's own, nor most that are dark because like groups move out of phase. A band's coupling is the kinetic energy that the held neighbours would have as free masses, as a share of its own. It's stated from 4%, where the band is less sure, and the band is left out from 8%, or from 30% for a ligand's own motion. Some that are given still lie among the slab's own phonons, and would mix with them.", "assignments": "Our code makes the assignments, by each bond's share of the potential energy and the bends' kinetic energies. Shares are rough for bends, and for bonds in a ring or a bridge, so a name with a share under half is unsure too. “On” lists a group's bonded neighbours, and a dash says nothing of a bond's order. Symmetric and antisymmetric compare a bridge's bonds to like atoms, and otherwise the like bonds of the atom that is named first. A skeletal bend changes the directions of the named atom's bonds to heavy atoms. Its share is scaled down above 1100 cm⁻¹, where such motion is mostly recoil. A group is called hydrogen-bonded if its H points towards a C, N, O or F within 2.2 Å, and weakly so within 2.6 Å. Those limits are 2.3 and 2.9 Å for a heavier chalcogen or halogen, and 1.8 and 2.05 Å for a hydride. A force constant is the Cartesian one between the bond's two atoms, along the bond, and not a valence one.", "intensities": "An intensity is the usual double-harmonic one, per mole of cells, for only the named directions of the field. The normal one is from the slope of the whole cell's dipole, so it includes the slab's screening, and is that for a field in the vacuum. That slope is found from the forces in fields of ±0.1 V/Å in PBEsol, and otherwise from the displacements. The in-plane one sums both directions, from PBEsol's Born charges by perturbation theory, with no dipole correction. These are rough on so few k-points, and what their sum misses zero by is taken off the slab's own heavy atoms. ", "anharmonicity": "“With anharmonicity” is an estimate for stretches of H, which takes each bond as a Morse oscillator whose exponent is from DFT's forces at ±0.06 Å, with one exponent for all of a carbon's H. It's rough for hydrogen-bonded groups."}, "known_errors": ["Against 27 measured bands of groups on oxides and nitrides, mostly as powders or films, r²SCAN+rVV10's wavenumbers (with anharmonicity for stretches of H, and otherwise harmonic) are a median 1.5% off, or 27 cm⁻¹, with 11 too high. 25 are within 6%, and the worst is 9% off. Of 24 differences of 20 cm⁻¹ or more between like bands, 19 have the right sign, and their median error is 60%. 2 more measured bands couldn't be matched with a calculated one. 1 hadn't finished, and couldn't turn the verdict. That missed our marks, which were a median of 2.5%, nine in ten within 6%, four signs in five, and differences to 50%.", "Intensities weren't checked on surfaces. In 21 measured bands of 8 small gases, r²SCAN+rVV10's are a median 18% off, and lie between 0.7 and 1.6 times the measured ones, which are themselves unsure by 10 to 20%.", "On 10 structures, letting one more shell of atoms move moved the bands above 1200 cm⁻¹ by a median of under 0.1% (at most 0.9%), and moved or split the lower ones by a median 0.7% (at most 7.4%). The former's intensities of over 10 km/mol changed by a median of under 1% (at most 87%).", "On 10 structures, a cutoff of 800 eV with finer grids (or on a metal a finer k-mesh and semicore shells) moved the bands above 1200 cm⁻¹ by a median 0.4% (at most 0.9%), and moved or split the lower ones by a median 0.2% (at most 2.1%). The former's intensities of over 10 km/mol changed by a median 3% (at most 25%).", "Wavenumbers are unscaled, and are for this one structure at rest, with its periodic images moving in phase. Overtones, Fermi resonances, line widths, temperature, other conformers and sites, and coupling to groups that are held are all left out."], "before_the_step": {"moving_atoms": "HfSi₃H₅O₆", "modes_given": "16 of 45", "bands": [{"assignment": "O–H stretch of OH on Hf", "at": "O117", "modes": 1, "harmonic_per_cm": {"r²SCAN+rVV10": 3928, "rev-vdW-DF2": 3804, "PBEsol": 3828}, "with_anharmonicity_per_cm": 3743, "harmonic_with_D_per_cm": 2864, "bond_Å": {"r²SCAN+rVV10": 0.954, "rev-vdW-DF2": 0.964, "PBEsol": 0.964}, "force_constant_eV_per_Å2": 53.3}, {"assignment": "O–H stretch of OH on Hf", "at": "O114", "modes": 1, "harmonic_per_cm": {"r²SCAN+rVV10": 3852, "rev-vdW-DF2": 3728, "PBEsol": 3752}, "with_anharmonicity_per_cm": 3667, "harmonic_with_D_per_cm": 2806, "normal_intensity_km_per_mol": {"r²SCAN+rVV10": 0.5, "rev-vdW-DF2": 0.9, "PBEsol": 1.2}, "bond_Å": {"r²SCAN+rVV10": 0.959, "rev-vdW-DF2": 0.969, "PBEsol": 0.969}, "force_constant_eV_per_Å2": 51.2}, {"assignment": "O–H stretch of OH on Hf", "at": "O111", "modes": 1, "harmonic_per_cm": {"r²SCAN+rVV10": 3807, "rev-vdW-DF2": 3683, "PBEsol": 3709}, "with_anharmonicity_per_cm": 3623, "harmonic_with_D_per_cm": 2771, "bond_Å": {"r²SCAN+rVV10": 0.962, "rev-vdW-DF2": 0.973, "PBEsol": 0.973}, "force_constant_eV_per_Å2": 49.6}, {"assignment": "O–H stretch of OH on Hf and Si", "at": "O104", "modes": 1, "harmonic_per_cm": {"r²SCAN+rVV10": 3693, "rev-vdW-DF2": 3574, "PBEsol": 3541}, "with_anharmonicity_per_cm": 3501, "harmonic_with_D_per_cm": 2688, "bond_Å": {"r²SCAN+rVV10": 0.969, "rev-vdW-DF2": 0.979, "PBEsol": 0.982}, "force_constant_eV_per_Å2": 46.2}, {"assignment": "O–H stretch of hydrogen-bonded OH on Si", "at": "O97", "modes": 1, "harmonic_per_cm": {"r²SCAN+rVV10": 3357, "rev-vdW-DF2": 3229, "PBEsol": 3110}, "with_anharmonicity_per_cm": 3090, "harmonic_with_D_per_cm": 2453, "bond_Å": {"r²SCAN+rVV10": 0.982, "rev-vdW-DF2": 0.994, "PBEsol": 1.002}, "force_constant_eV_per_Å2": 39.9, "hydrogen_bond": "1.77 Å from H to O"}, {"assignment": "Si–O stretch of O on Hf and Si", "at": "O98", "share_percent": 51, "mixed_with": "Hf–O stretch of O on Hf and Si (18%)", "modes": 1, "harmonic_per_cm": {"r²SCAN+rVV10": 1051, "rev-vdW-DF2": 1019, "PBEsol": 1036}, "harmonic_with_D_per_cm": 1045, "normal_intensity_km_per_mol": {"r²SCAN+rVV10": 370, "rev-vdW-DF2": 350, "PBEsol": 170}, "in_plane_intensity_km_per_mol": {"PBEsol": 34}, "bond_Å": {"r²SCAN+rVV10": 1.608, "rev-vdW-DF2": 1.621, "PBEsol": 1.619}, "force_constant_eV_per_Å2": 26.6}, {"assignment": "bend of OH on Hf and Si", "at": "O104", "share_percent": 36, "mixed_with": "Si–O stretch of OH on Si (21%); bend of OH on Si (18%)", "modes": 2, "harmonic_per_cm": {"r²SCAN+rVV10": 1005, "rev-vdW-DF2": 981, "PBEsol": 973}, "range_per_cm": [996, 1015], "by_field_per_cm": {"normal": 996, "in_plane": 1005}, "normal_intensity_km_per_mol": {"r²SCAN+rVV10": 16, "rev-vdW-DF2": 15, "PBEsol": 210}, "in_plane_intensity_km_per_mol": {"PBEsol": 430}}, {"assignment": "Si–O stretch of OH on Si", "at": "O97", "share_percent": 48, "mixed_with": "bend of OH on Si (24%); motion of the slab's own bonds (15%)", "modes": 1, "harmonic_per_cm": {"r²SCAN+rVV10": 934, "rev-vdW-DF2": 911, "PBEsol": 940}, "bond_Å": {"r²SCAN+rVV10": 1.614, "rev-vdW-DF2": 1.628, "PBEsol": 1.621}, "force_constant_eV_per_Å2": 28.0}, {"assignment": "Si–O stretch of OH on Hf and Si", "at": "O104", "share_percent": 48, "mixed_with": "torsion of OH on Si (17%)", "modes": 2, "harmonic_per_cm": {"r²SCAN+rVV10": 843, "rev-vdW-DF2": 821, "PBEsol": 846}, "range_per_cm": [839, 857], "by_field_per_cm": {"normal": 856, "in_plane": 842}, "normal_intensity_km_per_mol": {"r²SCAN+rVV10": 44, "rev-vdW-DF2": 41, "PBEsol": 43}, "in_plane_intensity_km_per_mol": {"PBEsol": 270}, "bond_Å": {"r²SCAN+rVV10": 1.668, "rev-vdW-DF2": 1.682, "PBEsol": 1.679}, "force_constant_eV_per_Å2": 19.9}, {"assignment": "Hf–O stretch of OH on Hf", "at": "O117", "coupling_percent": 6, "modes": 1, "harmonic_per_cm": {"r²SCAN+rVV10": 702, "rev-vdW-DF2": 685, "PBEsol": 700}, "harmonic_with_D_per_cm": 678, "normal_intensity_km_per_mol": {"r²SCAN+rVV10": 100, "rev-vdW-DF2": 96, "PBEsol": 71}, "in_plane_intensity_km_per_mol": {"PBEsol": 180}, "bond_Å": {"r²SCAN+rVV10": 1.917, "rev-vdW-DF2": 1.925, "PBEsol": 1.915}, "force_constant_eV_per_Å2": 25.1}, {"assignment": "bend of OH on Hf", "at": "O111 O114", "share_percent": 58, "coupling_percent": 11, "modes": 2, "harmonic_per_cm": {"r²SCAN+rVV10": 645, "rev-vdW-DF2": 636, "PBEsol": 647}, "range_per_cm": [625, 653], "harmonic_with_D_per_cm": 480}, {"assignment": "antisymmetric Hf–O stretch of OH on Hf", "at": "O111", "coupling_percent": 8, "modes": 1, "harmonic_per_cm": {"r²SCAN+rVV10": 552, "rev-vdW-DF2": 534, "PBEsol": 530}, "harmonic_with_D_per_cm": 535, "normal_intensity_km_per_mol": {"r²SCAN+rVV10": 0.8, "rev-vdW-DF2": 0.4, "PBEsol": 1.3}, "bond_Å": {"r²SCAN+rVV10": 2.026, "rev-vdW-DF2": 2.038, "PBEsol": 2.04}, "force_constant_eV_per_Å2": 14.5}, {"assignment": "torsion of OH on Hf", "at": "O111", "share_percent": 76, "coupling_percent": 14, "modes": 1, "harmonic_per_cm": {"r²SCAN+rVV10": 429, "rev-vdW-DF2": 419, "PBEsol": 419}, "harmonic_with_D_per_cm": 328}], "strongest_left_out_for_their_coupling": ["Hf–O stretch of OH on Hf", "skeletal bend at Hf on five O", "bend of OH on Hf and Si", "Hf–O stretch of O on Hf and Si", "Hf–O stretch of OH on Hf and Si"], "agreement": "rev-vdW-DF2's wavenumbers lie a mean 2.8% below r²SCAN+rVV10's, and it agrees on the order of 16 of 16 pairs of bands 20 to 200 cm⁻¹ apart. PBEsol's wavenumbers lie a mean 2.2% below r²SCAN+rVV10's, and it agrees on the order of 16 of 16 pairs of bands 20 to 200 cm⁻¹ apart.", "positions_Å": "Si73 4.95 7.44 11.15; Si74 1.25 10.60 11.10; Si81 5.07 12.34 11.45; O97 5.20 8.00 12.64; O98 1.51 11.19 12.57; H101 4.61 8.60 13.14; O104 4.75 11.67 12.94; Hf110 2.72 11.39 14.08; O111 3.86 9.73 14.28; H112 5.29 10.90 13.21; H113 3.62 9.13 15.00; O114 2.93 13.36 14.26; H116 3.70 13.93 14.29; O117 1.65 11.02 15.63; H118 1.05 11.32 16.31"}, "after_the_step": {"moving_atoms": "HfTiSi₃C₃H₁₃O₉", "modes_given": "44 of 90", "bands": [{"assignment": "O–H stretch of OH on Hf", "at": "O117", "modes": 1, "harmonic_per_cm": {"r²SCAN+rVV10": 3892, "rev-vdW-DF2": 3765, "PBEsol": 3785}, "with_anharmonicity_per_cm": 3707, "harmonic_with_D_per_cm": 2836, "bond_Å": {"r²SCAN+rVV10": 0.957, "rev-vdW-DF2": 0.967, "PBEsol": 0.967}, "force_constant_eV_per_Å2": 52.4}, {"assignment": "O–H stretch of OH on Hf", "at": "O111", "modes": 1, "harmonic_per_cm": {"r²SCAN+rVV10": 3807, "rev-vdW-DF2": 3681, "PBEsol": 3707}, "with_anharmonicity_per_cm": 3622, "harmonic_with_D_per_cm": 2770, "bond_Å": {"r²SCAN+rVV10": 0.962, "rev-vdW-DF2": 0.973, "PBEsol": 0.972}, "force_constant_eV_per_Å2": 49.6}, {"assignment": "O–H stretch of OH on Hf and Si", "at": "O104", "modes": 1, "harmonic_per_cm": {"r²SCAN+rVV10": 3706, "rev-vdW-DF2": 3581, "PBEsol": 3602}, "with_anharmonicity_per_cm": 3515, "harmonic_with_D_per_cm": 2698, "normal_intensity_km_per_mol": {"r²SCAN+rVV10": 0.7, "rev-vdW-DF2": 0.4, "PBEsol": 4.7}, "bond_Å": {"r²SCAN+rVV10": 0.969, "rev-vdW-DF2": 0.979, "PBEsol": 0.979}, "force_constant_eV_per_Å2": 46.7}, {"assignment": "O–H stretch of hydrogen-bonded OH on Si", "at": "O97", "modes": 1, "harmonic_per_cm": {"r²SCAN+rVV10": 3090, "rev-vdW-DF2": 2964, "PBEsol": 2863}, "with_anharmonicity_per_cm": 2777, "harmonic_with_D_per_cm": 2262, "bond_Å": {"r²SCAN+rVV10": 0.996, "rev-vdW-DF2": 1.009, "PBEsol": 1.017}, "force_constant_eV_per_Å2": 34.3, "hydrogen_bond": "1.64 Å from H to O"}, {"assignment": "antisymmetric C–H stretch of CH₃ on O", "at": "C125 C130 C135", "modes": 6, "harmonic_per_cm": {"r²SCAN+rVV10": 3080, "rev-vdW-DF2": 2991, "PBEsol": 3001}, "range_per_cm": [3059, 3099], "with_anharmonicity_per_cm": 2947, "harmonic_with_D_per_cm": 2285, "normal_intensity_km_per_mol": {"r²SCAN+rVV10": 38, "rev-vdW-DF2": 38, "PBEsol": 18}, "in_plane_intensity_km_per_mol": {"PBEsol": 73}, "bond_Å": {"r²SCAN+rVV10": 1.094, "rev-vdW-DF2": 1.103, "PBEsol": 1.105}, "force_constant_eV_per_Å2": 29.5}, {"assignment": "symmetric C–H stretch of CH₃ on O", "at": "C125 C130 C135", "modes": 3, "harmonic_per_cm": {"r²SCAN+rVV10": 2992, "rev-vdW-DF2": 2913, "PBEsol": 2918}, "range_per_cm": [2984, 3000], "with_anharmonicity_per_cm": 2860, "harmonic_with_D_per_cm": 2141, "normal_intensity_km_per_mol": {"r²SCAN+rVV10": 63, "rev-vdW-DF2": 63, "PBEsol": 61}, "in_plane_intensity_km_per_mol": {"PBEsol": 120}, "bond_Å": {"r²SCAN+rVV10": 1.094, "rev-vdW-DF2": 1.103, "PBEsol": 1.105}, "force_constant_eV_per_Å2": 29.5}, {"assignment": "antisymmetric deformation of CH₃ on O", "at": "C125 C130 C135", "modes": 6, "harmonic_per_cm": {"r²SCAN+rVV10": 1479, "rev-vdW-DF2": 1435, "PBEsol": 1415}, "range_per_cm": [1472, 1493], "harmonic_with_D_per_cm": 1066, "normal_intensity_km_per_mol": {"r²SCAN+rVV10": 9.5, "rev-vdW-DF2": 8.0, "PBEsol": 13}, "in_plane_intensity_km_per_mol": {"PBEsol": 34}}, {"assignment": "umbrella of CH₃ on O", "at": "C125 C130 C135", "modes": 3, "harmonic_per_cm": {"r²SCAN+rVV10": 1464, "rev-vdW-DF2": 1422, "PBEsol": 1402}, "range_per_cm": [1460, 1466], "harmonic_with_D_per_cm": 1102, "normal_intensity_km_per_mol": {"r²SCAN+rVV10": 1.7, "rev-vdW-DF2": 2.9, "PBEsol": 1.7}, "in_plane_intensity_km_per_mol": {"PBEsol": 1.9}}, {"assignment": "rock of CH₃ on O", "at": "C125 C130 C135", "modes": 6, "harmonic_per_cm": {"r²SCAN+rVV10": 1167, "rev-vdW-DF2": 1129, "PBEsol": 1117}, "range_per_cm": [1160, 1185], "harmonic_with_D_per_cm": 903}, {"assignment": "O–C stretch of CH₃ on O", "at": "C130 C135", "share_percent": 63, "modes": 2, "harmonic_per_cm": {"r²SCAN+rVV10": 1159, "rev-vdW-DF2": 1126, "PBEsol": 1170}, "range_per_cm": [1146, 1180], "by_field_per_cm": {"normal": 1147, "in_plane": 1166}, "harmonic_with_D_per_cm": 1157, "bond_Å": {"r²SCAN+rVV10": 1.404, "rev-vdW-DF2": 1.411, "PBEsol": 1.4}, "force_constant_eV_per_Å2": 21.4}, {"assignment": "O–C stretch of CH₃ on O", "at": "C125", "modes": 1, "harmonic_per_cm": {"r²SCAN+rVV10": 1086, "rev-vdW-DF2": 1056, "PBEsol": 1095}, "bond_Å": {"r²SCAN+rVV10": 1.421, "rev-vdW-DF2": 1.426, "PBEsol": 1.416}, "force_constant_eV_per_Å2": 20.2}, {"assignment": "bend of OH on Si", "at": "O97", "share_percent": 51, "mixed_with": "bend of OH on Hf and Si (17%)", "modes": 1, "harmonic_per_cm": {"r²SCAN+rVV10": 1080, "rev-vdW-DF2": 1059}}, {"assignment": "Si–O stretch of O on Hf and Si", "at": "O98", "share_percent": 53, "modes": 1, "harmonic_per_cm": {"r²SCAN+rVV10": 1045, "rev-vdW-DF2": 1012, "PBEsol": 1032}, "harmonic_with_D_per_cm": 1048, "bond_Å": {"r²SCAN+rVV10": 1.601, "rev-vdW-DF2": 1.614, "PBEsol": 1.612}, "force_constant_eV_per_Å2": 27.6}, {"assignment": "bend of OH on Hf and Si", "at": "O104", "share_percent": 65, "modes": 1, "harmonic_per_cm": {"r²SCAN+rVV10": 1015, "rev-vdW-DF2": 999, "PBEsol": 969}}, {"assignment": "torsion of OH on Si", "at": "O97", "share_percent": 60, "mixed_with": "bend of OH on Hf (17%)", "modes": 1, "harmonic_per_cm": {"r²SCAN+rVV10": 980, "rev-vdW-DF2": 956}, "harmonic_with_D_per_cm": 713, "normal_intensity_km_per_mol": {"r²SCAN+rVV10": 1.9, "rev-vdW-DF2": 2.1}}, {"assignment": "Si–O stretch of OH on Si", "at": "O97", "share_percent": 76, "modes": 1, "harmonic_per_cm": {"r²SCAN+rVV10": 951, "rev-vdW-DF2": 919, "PBEsol": 945}, "harmonic_with_D_per_cm": 955, "bond_Å": {"r²SCAN+rVV10": 1.615, "rev-vdW-DF2": 1.629, "PBEsol": 1.621}, "force_constant_eV_per_Å2": 27.5}, {"assignment": "Si–O stretch of OH on Hf and Si", "at": "O104", "modes": 1, "harmonic_per_cm": {"r²SCAN+rVV10": 851, "rev-vdW-DF2": 819, "PBEsol": 829}, "harmonic_with_D_per_cm": 860, "bond_Å": {"r²SCAN+rVV10": 1.666, "rev-vdW-DF2": 1.68, "PBEsol": 1.675}, "force_constant_eV_per_Å2": 20.4}, {"assignment": "Ti–O stretch of O on Hf and Ti", "at": "O114", "coupling_percent": 9, "modes": 1, "harmonic_per_cm": {"r²SCAN+rVV10": 779, "rev-vdW-DF2": 756, "PBEsol": 765}, "harmonic_with_D_per_cm": 779, "bond_Å": {"r²SCAN+rVV10": 1.786, "rev-vdW-DF2": 1.796, "PBEsol": 1.788}, "force_constant_eV_per_Å2": 21.8}, {"assignment": "antisymmetric Ti–O stretch of O on C and Ti", "at": "O131 O136", "share_percent": 70, "mixed_with": "O–C stretch of CH₃ on O (20%)", "modes": 1, "harmonic_per_cm": {"r²SCAN+rVV10": 642, "rev-vdW-DF2": 623, "PBEsol": 639}, "harmonic_with_D_per_cm": 615, "bond_Å": {"r²SCAN+rVV10": 1.783, "rev-vdW-DF2": 1.791, "PBEsol": 1.78}, "force_constant_eV_per_Å2": 23.9}, {"assignment": "Hf–O stretch of OH on Hf", "at": "O111", "share_percent": 36, "mixed_with": "Ti–O stretch of O on C, Hf and Ti (18%); Hf–O stretch of O on Hf and Ti (17%)", "coupling_percent": 5, "modes": 2, "harmonic_per_cm": {"r²SCAN+rVV10": 528, "rev-vdW-DF2": 511, "PBEsol": 514}, "range_per_cm": [524, 545], "harmonic_with_D_per_cm": 515, "bond_Å": {"r²SCAN+rVV10": 2.046, "rev-vdW-DF2": 2.059, "PBEsol": 2.058}, "force_constant_eV_per_Å2": 11.9}, {"assignment": "Hf–O stretch of O on Hf and Ti", "at": "O114", "share_percent": 54, "mixed_with": "Hf–O stretch of OH on Hf (19%)", "coupling_percent": 17, "modes": 1, "harmonic_per_cm": {"r²SCAN+rVV10": 489, "rev-vdW-DF2": 470, "PBEsol": 478}, "harmonic_with_D_per_cm": 471, "bond_Å": {"r²SCAN+rVV10": 2.075, "rev-vdW-DF2": 2.087, "PBEsol": 2.077}, "force_constant_eV_per_Å2": 8.1}, {"assignment": "bend of OH on Hf", "at": "O117", "share_percent": 74, "coupling_percent": 8, "modes": 1, "harmonic_per_cm": {"r²SCAN+rVV10": 423, "rev-vdW-DF2": 393, "PBEsol": 401}, "harmonic_with_D_per_cm": 341}, {"assignment": "torsion of OH on Hf", "at": "O111", "coupling_percent": 7, "modes": 1, "harmonic_per_cm": {"r²SCAN+rVV10": 369, "rev-vdW-DF2": 352, "PBEsol": 367}}], "strongest_left_out_for_their_coupling": ["Hf–O stretch of OH on Hf", "symmetric Ti–O stretch of O on C and Ti", "Hf–O stretch of OH on Hf and Si", "bend of OH on Hf and Si", "Hf–O stretch of O on Hf and Si", "bend of OH on Hf"], "agreement": "rev-vdW-DF2's wavenumbers lie a mean 3.3% below r²SCAN+rVV10's, and it agrees on the order of 44 of 44 pairs of bands 20 to 200 cm⁻¹ apart. PBEsol's wavenumbers lie a mean 2.5% below r²SCAN+rVV10's, and it agrees on the order of 30 of 31 pairs of bands 20 to 200 cm⁻¹ apart."}, "difference_spectrum": {"about": "r²SCAN+rVV10's harmonic spectrum of the moving groups alone, after the step less before, for a field along the normal, with Gaussian lines 20 cm⁻¹ wide at half height. These are its largest peaks above 1120 cm⁻¹ that come from the bands given, each as the km/mol of one line of the same height. A band that only shifts makes a loss beside a gain, though one of the two can be too low or too weak to be listed. Gases aren't included. Nor are any groups that were held, whose intensities can change by as much or more, as an adsorbate screens or turns them.", "peaks": [{"per_cm": 3928, "mostly": "O–H stretch of OH on Hf"}, {"per_cm": 3892, "mostly": "O–H stretch of OH on Hf"}, {"per_cm": 3807, "mostly": "O–H stretch of OH on Hf"}, {"per_cm": 3693, "mostly": "O–H stretch of OH on Hf and Si"}, {"per_cm": 3357, "mostly": "O–H stretch of hydrogen-bonded OH on Si"}, {"per_cm": 3090, "mostly": "O–H stretch of hydrogen-bonded OH on Si"}, {"per_cm": 2987, "gain": 41, "mostly": "symmetric C–H stretch of CH₃ on O"}, {"per_cm": 1475, "gain": 9.0, "mostly": "antisymmetric deformation of CH₃ on O"}, {"per_cm": 1146, "mostly": "O–C stretch of CH₃ on O"}], "held_groups": "By PBEsol's forces in fields of ±0.1 V/Å, and with each bond as a local mode, the held bonds' stretches' summed normal intensity goes from 256 to 519 km/mol for 5 O–H."}, "run_times": ["r²SCAN+rVV10 relaxation in VASP, after a rough warm-up in PBEsol, 2 runs (118 to 133 atoms): 2,145 to 2,170 s each on 32 vCPUs (AMD EPYC).", "r²SCAN+rVV10 force constants and dipole derivatives by finite differences in VASP, after a rough warm-up in PBEsol, 18 runs (118 to 133 atoms): 1,619 to 16,595 s each on 32 vCPUs (AMD EPYC).", "rev-vdW-DF2 relaxation in VASP, after a rough warm-up in PBEsol, 2 runs (118 to 133 atoms): 2,139 to 2,411 s each on 16 vCPUs (AMD EPYC).", "rev-vdW-DF2 force constants and dipole derivatives by finite differences in VASP, after a rough warm-up in PBEsol, 12 runs (118 to 133 atoms): 1,167 to 12,746 s each on 16 vCPUs (AMD EPYC, Intel Xeon).", "PBEsol relaxation in VASP, after a rough warm-up in PBEsol, 2 runs (118 to 133 atoms): 1,221 to 5,374 s each on 16 vCPUs (AMD EPYC).", "PBEsol force constants and dipole derivatives by finite differences in VASP, after a rough warm-up in PBEsol, 12 runs (118 to 133 atoms): 677 to 7,890 s each on 16 vCPUs (AMD EPYC).", "PBEsol Born charges by perturbation theory in VASP, after a rough warm-up in PBEsol, 2 runs (118 to 133 atoms): 6,245 to 7,482 s each on 16 vCPUs (AMD EPYC).", "PBEsol forces in two fields along the normal in VASP, after a rough warm-up in PBEsol, 2 runs (118 to 133 atoms): 444 to 808 s each on 16 vCPUs (AMD EPYC)."]}